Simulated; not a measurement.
{"formula": "SrAg2In6", "space_group": "P4/mmm", "property": "plasma frequency and Fermi velocity", "method": {"name": "r²SCAN", "program": "The DFT code and BoltzTraP2 26.3.1", "known_error": "In our tests on 28 metals, its plasma frequencies missed the measured ones by 13% in the median and were mostly too high, most of all in the magnets Fe and FeSn, at 1.7 and 2.6 times the measured."}, "notes": ["BoltzTraP2 interpolated the bands from 234 irreducible k-points. The sums over the Fermi surface are at 300 K, without spin–orbit coupling. The plasma frequency is Drude's, unscreened. All electrons are taken to have one mean free path λ, which isn't calculated. Correlations that make electrons heavier are left out."], "structure": {"cell": {"a": 4.53, "c": 11.256}, "sites": [["Sr", "1a", 0, 0, 0], ["Ag", "2h", 0.5, 0.5, 0.1197], ["In", "1b", 0, 0, 0.5], ["In", "1d", 0.5, 0.5, 0.5], ["In", "4i", 0, 0.5, 0.2778]], "relaxed_in": "r²SCAN", "starting_structure": "a calculated one from the Alexandria database"}, "values": {"plasma_frequency_eV": 6.11, "rms_fermi_velocity_1e5_m_per_s": 9.14, "resistivity_times_mean_free_path_1e-16_ohm_m2": 13.5, "lowest_plasma_frequency_eV": 3.36, "highest_plasma_frequency_eV": 7.1, "resistivity_times_mean_free_path_along_best_axis_1e-16_ohm_m2": 10.5, "resistivity_times_mean_free_path_along_worst_axis_1e-16_ohm_m2": 32.7}, "ground_state": {"method": "r²SCAN", "program": "dft", "energy_above_hull_meV_per_atom": 96, "magnetic_order": "none"}, "notes_on_the_results": {"notes": ["The plasma frequency is 7.10 eV in the ab plane and 3.36 along c, with a root mean square of 6.11. On their own k-mesh, these sums have 0.44 states per eV and atom at the Fermi level.", "The resistivity times λ is 10.5 × 10⁻¹⁶ Ω m² in the ab plane and 32.7 along c, with a harmonic mean of 13.5."]}, "run_times": {"this_property": ["r²SCAN single point with band energies (9 atoms, 196 k-points, bands at 42 k-points): 16 s on 4 vCPUs (AMD EPYC).", "r²SCAN single point with band energies, 4 runs (9 atoms, 196 k-points): from 12 s (bands at 105 k-points) to 18 s (bands at 320 k-points) on 16 vCPUs (AMD EPYC), summing to 57 s.", "BoltzTraP2, band interpolation and Boltzmann transport, 3 runs (9 atoms, 7 bands): from 8 s (42 irreducible k-points) to 11 s (105 irreducible k-points) on 4 vCPUs (AMD EPYC), summing to 27 s.", "Together these used 18 vCPU-minutes."]}}